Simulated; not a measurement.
{"formula": "TiCu8Zn2", "space_group": "C2/m", "property": "optical response and colour of a metal", "method": {"name": "r²SCAN", "program": "dft", "known_error": "In our tests on 21 metals, its reflectance near 633 nm missed the measured one by 4 percentage points in the median, but by 19 to 28 in copper, TiN and AuAl₂, and in an earlier test by 38 in VN."}, "notes": ["The spectrum is that of independent particles, without local fields or spin–orbit coupling. The free electrons' damping isn't calculated, but taken as 0.1 eV. The transitions between bands are smeared by 0.1 eV, and their lifetimes, which would smooth peaks and dips, are left out.", "A reflectance is a flat surface's at normal incidence, and the colour is that of its mirror reflection in daylight. They and ε are means over polarisations. The film is free-standing and has that mean ε, and the sunlight is AM1.5G. The sphere is far smaller than the wavelength, and a value for a range is a mean over photon energy.", "r²SCAN puts the filled d bands of Cu too high, so any transitions from them begin too low, in a true metal by some tenths of an eV.", "The lowest plasmon is taken as the first energy at which ε₁ rises through zero with an ε₂ under 2, or under 5 if that zero is sharp. The strongest peak of energy loss can lie far higher. Over 8 eV ε₁ often grazes zero, so the plasmon can be many eV wide, and another zero could have counted. Its energy hasn't been tested against measurement."], "values": {"unscreened_plasma_energy_of_free_electrons_eV": 3.97, "least_unscreened_plasma_energy_over_polarisations_eV": 3.43, "polarisation_of_plasmon_and_onset": "in the direction in which the crystal conducts best", "lowest_plasmon_eV": 11.98, "interband_onset_eV": null, "reflectance_percent": {"450 nm": 68, "550 nm": 68, "633 nm": 67, "650 nm": 67}, "permittivity_at_633_nm": {"ε1": -9.2, "ε2": 33}, "interband_ε2": {"0.5 eV": 74, "0.75 eV": 52, "1 eV": 48, "1.25 eV": 45, "1.5 eV": 40, "2 eV": 32, "3 eV": 12, "5 eV": 7.2}, "plasmonic_quality_−ε1/ε2_at_633_nm": 0.27, "colour_CIELAB": {"L*": 86, "a*": -1, "b*": 0, "C*": 1}, "sunlight_absorbed_by_an_opaque_piece_percent": 33, "daylight_through_a_10_nm_film_percent": 13, "width_of_hyperbolic_range_eV": 0.0, "absorption_of_a_small_sphere_in_water_um2_per_um3": {"400 to 700 nm": 12, "700 to 1350 nm": 3.3}, "mean_interband_ε2_from_800_to_2500_nm": 50}, "structure": {"cell": {"a": 13.06, "b": 3.652, "c": 5.877, "beta": 106.19}, "sites": [["Ti", "2a", 0, 0, 0], ["Cu", "4i", 0.0914, 0, 0.4609], ["Cu", "4i", 0.1823, 0, 0.9101], ["Cu", "4i", 0.3629, 0, 0.8099], ["Cu", "4i", 0.4544, 0, 0.2748], ["Zn", "4i", 0.2723, 0, 0.3534]], "relaxed_in": "r²SCAN", "starting_structure": "a calculated one from the Alexandria database"}, "ground_state": {"method": "r²SCAN", "program": "dft", "energy_above_hull_meV_per_atom": 35, "magnetic_order": "none"}, "notes_on_the_results": {"notes": ["The free electrons' plasma energy is 3.97 eV (4.3 along b, 4.1 at 53° from a and 3.4 at 37° from c). The plasmon is given for light polarised in the direction in which the crystal conducts best. That polarisation's ε₁ first rises through zero at 1.04 eV, but with an ε₂ of 50 that is too damped to count as a plasmon. The lowest zero that is sharp, or has little loss, is the plasmon at 11.98 eV.", "For light polarised in the direction in which the crystal conducts best, the ε₂ of the transitions between bands is already over 1 at 0.3 eV, the lowest energy that is looked at, so no onset is given. A clear window, in which it stays under 1 just above the plasmon, is looked for only where the plasmon lies under 5 eV.", "At 633 nm, depending on the polarisation, the reflectance runs from 66 to 68%, a contrast of 2 points.", "The absorption of a small sphere of it in water has no strong, clear peak between 0.5 and 5 eV, but rises to 74 μm² per μm³ by 5 eV. The sphere's plasmon needs ε₁ near −3.5 and a small ε₂.", "From 0.49 eV to 1.72 eV, ε₁ is negative for one polarisation and positive for another. But to count as hyperbolic it has to be larger in size than ε₂ in both, and no such range is 0.05 eV wide. Within that stretch it comes nearest at 0.70 eV, where ε is −22 + 64i at 36° from a and 16 + 49i at 20° from c."]}, "run_times": {"this_property": ["r²SCAN single point with independent-particle optics (11 atoms, 450 k-points, 144 bands, k·p interpolation between the k-points): 2.4 min on 16 vCPUs (Intel Xeon)."]}}